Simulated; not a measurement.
{"formula": "LaAgZn", "space_group": "Imm2", "property": "electric field gradients and quadrupole couplings", "method": {"name": "r²SCAN", "program": "dft", "known_error": "In our tests on 74 crystals, 83 quadrupole couplings of various elements lay typically 10% from the measured ones, and within 25% four times in five, though small ones can be far off."}, "notes": ["The gradients are for atoms at rest. Vzz is the tensor's principal value of largest size. A coupling is the size of eQVzz/h, for the isotope's tabulated quadrupole moment Q (Stone, IAEA, INDC(NDS)-0833, 2021). A site's number counts its element's sites in the structure's order."], "caution": "Some of these results are doubtful; see the notes after them.", "structure": {"cell": {"a": 4.729, "b": 7.4, "c": 7.979}, "sites": [["La", "2a", 0, 0, 0], ["La", "2b", 0, 0.5, 0.0676], ["Ag", "4d", 0, 0.2099, 0.3701], ["Zn", "4d", 0, 0.3071, 0.7029]], "relaxed_in": "r²SCAN", "starting_structure": "a guess, made by putting other elements into another crystal's structure, and relaxing or resizing it with learned potentials"}, "values": {"sites": {"La1": {"Vzz_1e21_V_per_m2": 6.4, "asymmetry": 0.59, "Vzz_axis": "along b", "isotope": "139La", "quadrupole_coupling_size_MHz": 31.9, "highest_NQR_line_MHz": 6.58}, "La2": {"Vzz_1e21_V_per_m2": 4.99, "asymmetry": 0.33, "Vzz_axis": "along b", "isotope": "139La", "quadrupole_coupling_size_MHz": 24.8, "highest_NQR_line_MHz": 5.26}, "Ag": {"Vzz_1e21_V_per_m2": 11.6, "asymmetry": 0.13}, "Zn": {"Vzz_1e21_V_per_m2": 2.92, "asymmetry": 0.07, "isotope": "67Zn", "quadrupole_coupling_size_MHz": 8.61, "highest_NQR_line_MHz": 2.58}}}, "ground_state": {"method": "r²SCAN", "program": "dft", "energy_above_hull_meV_per_atom": 0, "magnetic_order": "none"}, "notes_on_the_results": {"notes": ["At Ag and Zn, a coarser mesh of k-points may change the gradient by up to a quarter, or by 0.04 × 10²¹ V/m² where it is small.", "The remaining notes are on the crystal's structure and ground state.", "Learned potentials relaxed some other structures of this formula and put them higher, and DFT didn't calculate them, so one may still be lower."]}, "run_times": {"this_property": ["r²SCAN single point with electric field gradients, 2 runs (6 atoms): 17 s (1,440 k-points) and 32 s (2,880 k-points) on 16 vCPUs (AMD EPYC)."]}}